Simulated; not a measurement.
{"formula": "Mg2Pb", "space_group": "Fm-3m", "property": "sound speeds, the Debye temperature, and rough estimates of the thermal conductivity", "method": {"name": "Christoffel's equation for sound, starting from the crystal as relaxed in rVV10", "program": "VASP 6.6.1", "run_in": "rVV10", "by_quantity": ["Debye temperature, longitudinal speed of sound, transverse speed of sound: rVV10, from the elastic constants"], "in_general": "The elastic constants, from strained cells in the ground state's own method, give the speeds and the Debye temperature. Cahill's model gives the conductivity of a glass, and Slack's formula a rough one for the crystal, with no scattering calculated and the anharmonicity guessed from Poisson's ratio. In our test on 51 measured crystals, with r²SCAN's elastic constants, Slack's was typically off by a factor of 2.6, either way. The ground state's own program gives the stresses. Our own scripts fit the elastic constants to them, and apply the published formulas."}, "structure": {"cell": {"a": 6.952}, "sites": [["Mg", "8c", 0.25, 0.25, 0.25], ["Pb", "4a", 0, 0, 0]], "relaxed_in": "rVV10", "starting_structure": "a measured one from the Crystallography Open Database"}, "values": {"longitudinal_sound_speed_of_a_polycrystal_in_km/s": 3.44, "shear_sound_speed_of_a_polycrystal_in_km/s": 1.98, "Debye_mean_of_the_sound_speeds_in_km/s": 2.19, "highest_sound_speed_in_any_direction_in_km/s": 3.58, "lowest_sound_speed_in_any_direction_in_km/s": 1.74, "acoustic_impedance_of_a_polycrystal_in_MRayl": 17.4, "Debye_temperature_from_the_elastic_constants_in_K": 215, "least_lattice_thermal_conductivity_at_300_K_by_Cahill's_model_in_W/(m_K)": 0.43, "lattice_thermal_conductivity_at_300_K_by_Slack's_formula_in_W/(m_K)": null}, "notes_on_the_results": {"notes": ["Sound, from the elastic constants by VASP's rVV10: in a polycrystal 3.44 km/s lengthwise and 1.98 in shear, from a bulk modulus of 33.3 GPa, a shear modulus of 19.8 GPa and a density of 5.06 g/cm³. Its acoustic impedance is 17.4 MRayl.", "The three waves' speeds in km/s are 3.26, 2.16 and 2.16 along a. Over all directions they range from 1.74 to 3.58.", "Debye temperature: 215 K, from a mean speed of 2.19 km/s, which is over the single crystal's directions and weights the slowest waves most.", "Cahill's model gives 0.43 W/(m K) at 300 K for the conductivity that its lattice would have as a glass, which is roughly the least that it could have.", "In rVV10 it is a metal, whose electrons carry and scatter heat, so Slack's estimate is left out."]}, "run_times": {"this_calculation": ["The learned potential PET-OMat, finite-difference Hessian to precondition DFT's relaxation, 2 runs (3 atoms): 6 to 7 s each on 4 vCPUs (AMD EPYC).", "VASP, rVV10 relaxation in a fixed cell for the elastic constants, 2 runs (3 atoms, 15×15×15 k-mesh, 3 steps): 4.7 to 4.9 min each on 16 vCPUs (AMD EPYC).", "Together these used 2.6 vCPU-hours."]}}